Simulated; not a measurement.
{"formula": "VCrP2", "space_group": "P-3m1", "property": "magnetic ordering temperature, exchange couplings and magnons", "method": {"name": "r²SCAN linear response, with a classical Monte Carlo", "program": "The DFT code and UppASD 6.0.2"}, "notes": ["These values belong to the calculated collinear order, which may well not be the real one, and another order would have others.", "The spins are turned slightly, with all the electrons free to relax, and the energy is mapped on E = −Σ J e·e over pairs of unit vectors, so a positive J favours parallel spins.", "The model leaves out anisotropy, which can hold a collinear order against a small gain.", "The Curie–Weiss temperature is much rougher than an ordering temperature, and can have the wrong sign where couplings compete.", "A coupling's neighbours are the number of such pairs that an atom of its first site has, on average.", "The remaining notes are on the crystal's structure and ground state.", "r²SCAN can give a metal moments that are too large, or that the real one lacks, and can choose the wrong order."], "caution": "Some of these results are doubtful; see the notes after them.", "structure": {"cell": {"a": 3.342, "c": 5.853}, "sites": [["V", "1a", 0, 0, 0], ["Cr", "1b", 0, 0, 0.5], ["P", "2d", "1/3", "2/3", 0.2542]], "relaxed_in": "r²SCAN", "starting_structure": "a calculated one from the Alexandria database"}, "values": {"neel_temperature_K": null, "mean_field_temperature_K": null, "curie_weiss_temperature_K": -10, "model_keeps_the_order": false, "magnon_bandwidth_meV": null, "mean_spins_with_what_they_induce_μB": {"V": 1.16, "Cr": 2.46}, "chief_couplings": [{"pair": "V–Cr", "distance_Å": 2.93, "neighbours": 2, "spins": "parallel", "J_meV": 31.8}, {"pair": "V–Cr", "distance_Å": 4.44, "neighbours": 4, "spins": "parallel", "J_meV": 3.9}, {"pair": "V–Cr", "distance_Å": 4.44, "neighbours": 4, "spins": "opposed", "J_meV": 2.2}, {"pair": "V–Cr", "distance_Å": 4.44, "neighbours": 4, "spins": "opposed", "J_meV": 0.6}, {"pair": "V–V", "distance_Å": 3.34, "neighbours": 6, "spins": "67% opposed", "J_meV": -19.9}, {"pair": "Cr–Cr", "distance_Å": 3.34, "neighbours": 4, "spins": "opposed", "J_meV": -41.2}, {"pair": "Cr–Cr", "distance_Å": 3.34, "neighbours": 2, "spins": "parallel", "J_meV": 11.3}, {"pair": "Cr–Cr", "distance_Å": 5.79, "neighbours": 4, "spins": "opposed", "J_meV": 4.6}, {"pair": "Cr–Cr", "distance_Å": 5.79, "neighbours": 2, "spins": "parallel", "J_meV": 1.4}, {"pair": "Cr–Cr", "distance_Å": 5.85, "neighbours": 2, "spins": "parallel", "J_meV": 9.2}]}, "ground_state": {"method": "r²SCAN", "program": "dft", "energy_above_hull_meV_per_atom": 0, "magnetic_order": "antiferromagnetic"}, "notes_on_the_results": {"notes": ["In this calculation it is a metal.", "All of one atom's couplings add up to: V +143, Cr +255 meV. In such a sum each counts as positive where it favours this order. The model fades them out between 12 and 24 Å, and each sum is of the faded ones, though the chief couplings are given whole. Pairs that the crystal's symmetry relates have different couplings in this order, which no Heisenberg model on a rigid lattice would give. One cause may be that the order strains the cell, so that the pairs' lengths differ from those listed by up to 0.07 Å. The couplings are therefore averaged for all but the magnons, and then add up to: V +115, Cr +107 meV. In the model, parallel spins lie 42 meV per spin above this order, with the structure held.", "Cooled in UppASD, the model ends in a spiral or canted state, 6.7 meV per spin below this order. That gain is 10.8% of the cooled state's energy. In that state the Cr–Cr pairs at 3.34 Å that are parallel in this order have a mean cosine of −0.50, and the V–V pairs at 3.34 Å that are parallel in this order have a mean cosine of −0.50.", "In a classical Monte Carlo (UppASD) the cooled state orders at 302 K, against 539 K in mean field. Since that state isn't the collinear order that was calculated, neither of its temperatures is given as a value. Couplings from small turns may not hold so far from the calculated order, so they suggest only that turning some spins would lower it. Pairs with the small moments of V carry 61% of the couplings. Such moments change their size as they turn, which the model leaves out, so the temperatures are rough.", "The response is on a k-mesh of 864 points, with a smearing of 0.1 eV.", "A metal's distant couplings converge slowly. In our test on 142 metals of up to 16 atoms, by the force theorem, a k-mesh 1.5 times as fine, with the couplings faded out by 36 Å, changed the mean-field temperature by a median 1%. It changed those stiffnesses and magnon speeds that we would give as values by a median 3%, and one in ten by over 14%, and it reversed the order's stability against small turns in 9 of the metals.", "The remaining notes are on the crystal's structure and ground state.", "In its magnetic order, a distortion strains the crystal by up to 1.3% and shifts atoms by up to 0.02 Å, which is averaged out in the structure that is given."]}, "run_times": {"this_property": ["r²SCAN single point (8 atoms, 128 k-points, spin-polarised, light settings): 11 s on 4 vCPUs (Intel Xeon).", "r²SCAN single point with exchange couplings (8 atoms, 864 k-points, spin-polarised): 18 min on 8 vCPUs (Intel Xeon).", "UppASD, classical Heisenberg Monte Carlo temperature scan with the model's ground state and spin waves (4 spins and 4,132 couplings per cell, supercells of some thousands of spins): 9.0 min on 4 vCPUs (AMD EPYC).", "Together these used 3.1 vCPU-hours."]}}